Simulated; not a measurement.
{"material": "CuS on 4H-SiC(000-1)", "family": "contacts to silicon carbide", "design": {"semiconductor": "4H-SiC", "face": "(000-1)", "contact": "CuS"}, "name": "CuS on 4H-SiC(000-1)", "semiconductor": "4H-SiC", "semiconductor_face": "(000-1)", "contact": "CuS", "contact_structure": "relaxed from COD 9009723", "contact_space_group": "P6_3/mmc", "spin": "none, so any magnetic order is left out", "terminating_element": null, "segregated_element": null, "method": "Periodic cells of alternating semiconductor and contact, each with two interfaces and its own orientation of the contact, which takes the strain. The learned potential PET-MAD chose each cell's endings and arrangement. Our DFT code then relaxed all but the semiconductor's middle in r²SCAN (PAW, 480 eV). A barrier joins r²SCAN's Fermi level to the bulk's HSE06 band edges through the electrostatic potential in that middle, with spin–orbit coupling in the valence edge. It is the named face's, and the interface energy is the mean of that face's and the opposite one's. The interface energy is against the bulk semiconductor and the strained contact, whose strain energy is the learned potential's, at the chemical potentials given, which are in the middle of any range that is left free, and against the pure element for any added atoms. That with no reservoir has each cell at the potentials that favour it least, of those that the two crystals allow. A relaxation has settled once its forces are under 0.12 eV/Å and the next step promises under 0.03 eV, or once they are under 0.35 eV/Å and two steps have gained under 0.03 eV.", "check_against_measurements": {"summary": "This method failed its comparison with measurements on such contacts. Against 8 published barriers of cleanly laid or reacted contacts on bare 6H-SiC, it was 0.39 eV off (root mean square), and 0.18 eV too high on average. Seven more, on oxygen-covered 3C-SiC, were 0.71 eV too low. Over all 15, the difference between two contacts was 0.51 eV off, which is worse than the 0.41 eV of predicting none, and had the right sign in only 12 of 23 pairs that differ by 0.2 eV or more. Most compounds, and interface energies, are unchecked. The calculated gaps are 0.11 to 0.14 eV under the measured ones in Hara's thesis (Kyoto University). So these values are this method's, and aren't known to be a real contact's.", "properties": {}}, "notes": ["with one cell, the barrier is that of the arrangement found, and another search could give a different one", "on this polar face the barrier is rough, as the potential's slope in the semiconductor's middle is followed in a straight line to the face", "every interface is clean and at 0 K; the search lets the outer 3 to 4 Å of each crystal mix, which for a reactive metal can take up most or all of the contact, as that may be only 11 Å thick", "the search is short and can miss the lowest arrangement, and the barriers have no image lowering or band bending", "the k-mesh is shifted to leave out the zone's centre, so states at a band's very edge aren't sampled; a negative barrier means that the Fermi level lies in the band, and its size is rough", "VASP supplied the band edges' small steps from the k-mesh to the true extrema, and the spin–orbit shift", "the search could add or remove outer atoms, so the element that meets the contact needn't be the one that usually ends this face"], "electron_barrier_eV": 1.08, "hole_barrier_eV": 2.06, "hse06_band_gap_eV": 3.14, "interface_energy_J_per_m2": 0.5, "interface_energy_with_no_reservoir_J_per_m2": 0.9, "values_are": "means over the cells", "cells_without_a_result": 0, "barrier_standard_error_eV": 0.27, "barrier_standard_error_is": "from the 0.27 eV by which such a contact's cells usually scatter", "chemical_potentials_against_the_elements_eV": {"Si": -0.36, "C": -0.36, "Cu": -0.28, "S": -0.28}, "cells": [{"contact_face": "(0001)", "contact_strains_percent": [-5.8, -5.8], "area_angstrom2": 32.8, "formula": "C32Cu28S30Si35", "electron_barrier_eV": 1.08, "hole_barrier_eV": 2.06, "interface_energy_J_per_m2": 0.5, "rough_electron_barrier_at_the_opposite_face_eV": 0.7, "k_mesh": [6, 6, 1], "largest_force_eV_per_angstrom": 0.056, "relaxation_settled": true, "thickest_mixed_layer_angstrom": 0.0, "contact_atoms": 58, "contact_atoms_over_3.6_angstrom_from_the_semiconductors": 49, "structure_from_the_learned_potential": {"lattice_angstrom": [[6.152, 0.0, 0.0], [3.076, 5.327, 0.0], [-2.535, -0.643, 50.182]], "species": ["S", "S", "S", "Cu", "Cu", "Cu", "S", "S", "S", "Si", "Si", "Si", "Si", "C", "C", "C", "C", "Si", "Si", "Si", "Si", "C", "C", "C", "C", "Si", "Si", "Si", "Si", "C", "C", "C", "C", "Si", "Si", "Si", "Si", "C", "C", "C", "C", "Si", "Si", "Si", "Si", "C", "C", "C", "C", "Si", "Si", "Si", "Si", "C", "C", "C", "C", "Si", "Si", "Si", "Si", "C", "C", "C", "C", "Si", "Si", "Si", "Si", "C", "C", "C", "C", "Si", "Si", "Si", "Cu", "S", "S", "S", "S", "Cu", "Cu", "Cu", "S", "S", "Cu", "Cu", "Cu", "S", "S", "S", "Cu", "Cu", "Cu", "S", "S", "S", "S", "S", "S", "Cu", "Cu", "Cu", "Cu", "Cu", "Cu", "S", "S", "S", "Cu", "Cu", "Cu", "S", "S", "S", "S", "S", "S", "Cu", "Cu", "Cu", "Cu", "Cu", "Cu"], "cartesian_positions_angstrom": [[3.079, 3.552, -15.856], [6.151, 1.785, -15.818], [3.071, 0.02, -15.005], [3.072, 3.555, -13.623], [6.15, 1.781, -13.572], [3.075, 0.008, -12.618], [1.954, 1.993, -12.49], [8.431, 5.307, -12.491], [4.987, 3.371, -12.49], [9.129, 5.326, -10.405], [4.66, 2.756, -10.403], [1.594, 2.583, -10.402], [6.154, 5.33, -10.32], [3.077, 3.554, -9.799], [4.585, 0.963, -9.767], [6.231, 3.543, -9.768], [1.491, 0.828, -9.768], [3.076, 3.555, -7.88], [4.603, 0.919, -7.86], [1.52, 0.868, -7.86], [6.182, 3.55, -7.861], [7.702, 4.46, -7.26], [4.623, 4.422, -7.26], [3.054, 1.781, -7.26], [6.152, 1.779, -7.247], [3.069, 1.779, -5.352], [4.616, 4.435, -5.352], [6.152, 1.778, -5.346], [7.694, 4.447, -5.352], [4.611, 0.893, -4.726], [6.156, 3.554, -4.726], [1.536, 0.885, -4.726], [3.076, 3.553, -4.726], [4.614, 0.888, -2.832], [6.152, 3.552, -2.832], [1.538, 0.888, -2.832], [3.076, 3.552, -2.832], [0.0, 0.0, -2.209], [7.69, 2.664, -2.209], [6.152, 5.327, -2.209], [4.614, 2.664, -2.209], [0.0, 0.0, -0.315], [7.69, 2.664, -0.315], [6.152, 5.327, -0.315], [4.614, 2.664, -0.315], [4.614, 0.888, 0.315], [6.152, 3.552, 0.315], [1.538, 0.888, 0.315], [3.076, 3.552, 0.315], [4.614, 0.888, 2.203], [6.152, 3.552, 2.203], [1.538, 0.888, 2.203], [3.076, 3.552, 2.203], [3.076, 1.776, 2.826], [4.614, 4.44, 2.826], [6.152, 1.776, 2.826], [7.69, 4.44, 2.826], [3.075, 1.78, 4.718], [4.613, 4.432, 4.712], [6.152, 1.779, 4.718], [7.689, 4.438, 4.728], [4.613, 0.894, 5.375], [6.144, 3.553, 5.363], [1.538, 0.875, 5.322], [3.082, 3.553, 5.364], [1.537, 0.918, 7.179], [4.614, 0.891, 7.258], [6.188, 3.536, 7.256], [3.037, 3.537, 7.257], [1.537, 2.636, 7.807], [3.07, 0.002, 7.865], [0.005, 0.002, 7.866], [4.612, 2.68, 7.912], [2.78, 0.164, 9.697], [0.297, 0.167, 9.697], [4.612, 2.771, 9.761], [1.538, 2.215, 9.782], [4.61, 0.911, 10.783], [6.179, 3.65, 10.84], [3.049, 3.656, 10.84], [1.558, 1.074, 12.902], [5.609, 4.732, 13.887], [2.524, 2.746, 13.89], [5.797, 1.094, 13.923], [7.721, 4.637, 14.438], [4.633, 2.861, 14.453], [4.632, 2.855, 16.679], [7.71, 4.628, 16.67], [1.558, 1.083, 17.346], [3.568, 4.565, 17.621], [3.689, 1.077, 17.621], [6.643, 2.927, 17.623], [3.604, 4.624, 19.836], [3.616, 1.077, 19.837], [6.681, 2.86, 19.838], [5.655, 4.634, 20.707], [5.664, 1.078, 20.708], [2.58, 2.848, 20.707], [5.653, 4.641, 22.8], [5.657, 1.087, 22.801], [2.578, 2.861, 22.8], [4.628, 2.866, 23.692], [7.705, 4.64, 23.692], [1.552, 1.088, 23.699], [3.609, 4.648, 25.431], [3.607, 1.094, 25.411], [6.684, 2.87, 25.408], [4.635, 2.868, 26.068], [7.706, 4.646, 26.068], [1.558, 1.098, 26.074], [4.639, 2.859, 28.336], [7.699, 4.64, 28.337], [1.558, 1.1, 28.342], [5.647, 4.643, 29.139], [5.658, 1.08, 29.143], [2.589, 2.874, 29.141], [5.653, 4.641, 31.241], [5.646, 1.091, 31.245], [2.587, 2.872, 31.242], [3.607, 4.651, 32.085], [3.595, 1.087, 32.095], [6.685, 2.863, 32.065], [4.543, 3.088, 34.142], [7.911, 4.69, 34.111], [1.47, 0.957, 34.076]]}, "structure_relaxed_in_r2scan": {"lattice_angstrom": [[6.152, 0.0, 0.0], [3.076, 5.327, 0.0], [-2.533, -0.652, 50.163]], "species": ["S", "S", "S", "Cu", "Cu", "Cu", "S", "S", "S", "Si", "Si", "Si", "Si", "C", "C", "C", "C", "Si", "Si", "Si", "Si", "C", "C", "C", "C", "Si", "Si", "Si", "Si", "C", "C", "C", "C", "Si", "Si", "Si", "Si", "C", "C", "C", "C", "Si", "Si", "Si", "Si", "C", "C", "C", "C", "Si", "Si", "Si", "Si", "C", "C", "C", "C", "Si", "Si", "Si", "Si", "C", "C", "C", "C", "Si", "Si", "Si", "Si", "C", "C", "C", "C", "Si", "Si", "Si", "Cu", "S", "S", "S", "S", "Cu", "Cu", "Cu", "S", "S", "Cu", "Cu", "Cu", "S", "S", "S", "Cu", "Cu", "Cu", "S", "S", "S", "S", "S", "S", "Cu", "Cu", "Cu", "Cu", "Cu", "Cu", "S", "S", "S", "Cu", "Cu", "Cu", "S", "S", "S", "S", "S", "S", "Cu", "Cu", "Cu", "Cu", "Cu", "Cu"], "cartesian_positions_angstrom": [[3.084, 3.559, -15.884], [6.161, 1.79, -15.811], [3.08, 0.015, -14.983], [3.074, 3.548, -13.659], [6.15, 1.775, -13.555], [3.076, 0.003, -12.656], [1.97, 1.993, -12.477], [8.428, 5.287, -12.479], [4.977, 3.378, -12.48], [9.132, 5.322, -10.402], [4.655, 2.751, -10.402], [1.591, 2.586, -10.401], [6.151, 5.329, -10.373], [3.076, 3.553, -9.779], [4.585, 0.957, -9.764], [6.224, 3.544, -9.764], [1.493, 0.83, -9.763], [3.075, 3.552, -7.878], [4.602, 0.917, -7.868], [1.519, 0.864, -7.868], [6.182, 3.549, -7.868], [7.701, 4.459, -7.252], [4.624, 4.421, -7.253], [3.054, 1.778, -7.252], [6.151, 1.777, -7.242], [3.068, 1.777, -5.352], [4.617, 4.433, -5.353], [6.152, 1.776, -5.348], [7.693, 4.446, -5.353], [4.611, 0.892, -4.723], [6.156, 3.553, -4.723], [1.536, 0.884, -4.723], [3.076, 3.552, -4.724], [4.614, 0.888, -2.832], [6.152, 3.552, -2.832], [1.538, 0.888, -2.832], [3.076, 3.552, -2.832], [0.0, 0.0, -2.209], [7.69, 2.664, -2.209], [6.152, 5.327, -2.209], [4.614, 2.664, -2.209], [0.0, 0.0, -0.315], [7.69, 2.664, -0.315], [6.152, 5.327, -0.315], [4.614, 2.664, -0.315], [4.614, 0.888, 0.315], [6.152, 3.552, 0.315], [1.538, 0.888, 0.315], [3.076, 3.552, 0.315], [4.614, 0.888, 2.203], [6.152, 3.552, 2.203], [1.538, 0.888, 2.203], [3.076, 3.552, 2.203], [3.076, 1.776, 2.826], [4.614, 4.44, 2.826], [6.152, 1.776, 2.826], [7.69, 4.44, 2.826], [3.075, 1.778, 4.721], [4.614, 4.431, 4.713], [6.152, 1.778, 4.721], [7.69, 4.439, 4.732], [4.614, 0.896, 5.372], [6.145, 3.552, 5.36], [1.538, 0.873, 5.316], [3.083, 3.554, 5.36], [1.539, 0.904, 7.183], [4.614, 0.89, 7.267], [6.188, 3.536, 7.262], [3.042, 3.539, 7.262], [1.541, 2.625, 7.799], [3.074, -0.001, 7.86], [0.004, 0.002, 7.863], [4.613, 2.682, 7.911], [2.78, 0.181, 9.702], [0.298, 0.198, 9.708], [4.607, 2.786, 9.758], [1.538, 2.251, 9.81], [4.598, 0.926, 10.769], [6.182, 3.647, 10.825], [3.054, 3.672, 10.839], [1.577, 1.034, 12.853], [5.634, 4.69, 13.823], [2.506, 2.751, 13.806], [5.791, 1.116, 13.825], [7.74, 4.646, 14.389], [4.612, 2.854, 14.411], [4.624, 2.864, 16.644], [7.711, 4.645, 16.628], [1.554, 1.092, 17.449], [3.557, 4.554, 17.626], [3.705, 1.082, 17.623], [6.631, 2.955, 17.611], [3.597, 4.627, 19.836], [3.619, 1.087, 19.834], [6.677, 2.874, 19.823], [5.652, 4.644, 20.708], [5.665, 1.09, 20.711], [2.576, 2.856, 20.712], [5.654, 4.644, 22.799], [5.66, 1.093, 22.802], [2.575, 2.862, 22.804], [4.628, 2.868, 23.674], [7.706, 4.644, 23.672], [1.554, 1.087, 23.685], [3.605, 4.645, 25.483], [3.605, 1.094, 25.441], [6.682, 2.865, 25.433], [4.635, 2.866, 26.074], [7.697, 4.644, 26.073], [1.557, 1.099, 26.082], [4.643, 2.857, 28.339], [7.688, 4.64, 28.338], [1.557, 1.111, 28.345], [5.639, 4.651, 29.143], [5.657, 1.077, 29.144], [2.591, 2.883, 29.142], [5.654, 4.646, 31.232], [5.646, 1.084, 31.234], [2.582, 2.866, 31.23], [3.607, 4.643, 32.081], [3.597, 1.091, 32.079], [6.676, 2.861, 32.024], [4.561, 3.068, 34.19], [7.899, 4.69, 34.186], [1.49, 0.978, 34.17]]}}], "notes_on_the_results": {"notes": ["the search could add or remove atoms at the chemical potentials given, as if from a reservoir, and the interface energy includes what that gained; had the two crystals been their only source, with pure elements left over, the same cells would give 0.90 J/m², or less if those elements reacted in turn"]}, "run_times": ["structure search with the learned potential PET-MAD (125 atoms): 547 s on 16 vCPUs (Intel Xeon).", "r²SCAN relaxation in our DFT code (125 atoms): 549 s on 16 vCPUs (Intel Xeon).", "r²SCAN single point in our DFT code (125 atoms): 616 s on 16 vCPUs (AMD EPYC)."]}